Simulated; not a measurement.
{"formula": "Bi2Mg4O9", "space_group": "P-3c1", "property": "surface energy and band edges", "of": {"face": "(1 0 -1 0)", "termination": "O, with Mg2O at 0.16 Å, O at 0.34 Å, O at 1.56 Å and Bi2O at 1.70 Å beneath it as cut"}, "method": {"name": "r²SCAN on a slab, with HSE06 for the band edges that are marked so", "program": "dft", "known_error": "In our tests on ten faces, ionisation energies were on average 0.4 eV off in HSE06 and 0.8 in r²SCAN, and up to 1.1 and 1.7 too low (MgO), and seven faces' affinities 0.3 and 0.4 eV off on average, and up to 0.9 and 1.2; the surface energy is untested."}, "notes": ["The band edges are the crystal's own, and leave out the face's states in the gap.", "The cut breaks 21.3 Mg–O (2.06 to 2.17 Å) bonds per nm², for the two new faces together.", "The slab is bare and stoichiometric. A learned potential (PET-OMat) chose its cut and starting positions, from which r²SCAN relaxed it, with its middle held. A reconstruction may have been missed.", "The remaining notes are on the crystal's structure and ground state.", "The gap in r²SCAN is typically 20 to 30% too narrow, by our tests."], "structure": {"cell": {"a": 5.287, "c": 14.23}, "sites": [["Bi", "4c", 0, 0, 0.1406], ["Mg", "4d", "1/3", "2/3", 0.0166], ["Mg", "4d", "1/3", "2/3", 0.3124], ["O", "6f", 0.2966, 0, 0.25], ["O", "12g", 0.0298, 0.3704, 0.9163]], "relaxed_in": "r²SCAN", "starting_structure": "a calculated one from the Alexandria database", "slab": {"atoms": 150, "thickness_A": 22.9, "surface_cell": {"a": 5.29, "b": 14.23, "gamma": 90.0}}}, "values": {"surface_energy_J_per_m2": 1.36, "ionisation_energy_eV": 6.89, "electron_affinity_eV": 5.03, "ionisation_energy_hse06_eV": 7.64, "electron_affinity_hse06_eV": 4.79, "gap_at_face_eV": 1.58, "filled_surface_states_above_valence_top_eV": 0.27, "tensile_surface_stress_averaged_over_directions_N_per_m": -0.6, "outer_atoms_move_out_from_slab_middle_A": {"O": -0.01}}, "ground_state": {"method": "r²SCAN", "program": "dft", "energy_above_hull_meV_per_atom": 0, "magnetic_order": "none"}, "notes_on_the_results": {"notes": ["The values leave out spin–orbit coupling, which takes the crystal's gap from 1.85 to 1.89 eV, and can move both band edges."]}, "run_times": {"this_property": ["The learned potential PET-OMat, first guess at the structure, which DFT may not use (30 atoms): 11 s on 4 vCPUs (AMD EPYC).", "The learned potential PET-OMat, screening and relaxations of candidate slabs, 4 runs: from 90 s (at most 128 atoms, 1 face) to 7.8 min (at most 128 atoms, 11 faces) on 16 vCPUs, summing to 16 min.", "r²SCAN relaxation in a fixed cell (30 atoms, 16 k-points, cell with vacuum, 5 steps): 32 s on 4 vCPUs (Intel Xeon Platinum 8175M).", "r²SCAN relaxation in a fixed cell, 5 runs (cell with vacuum): from 12 s (60 atoms, 16 k-points, 4 steps) to 4.4 min (150 atoms, 21 k-points, 5 steps) on 16 vCPUs (Intel Xeon), summing to 11 min.", "r²SCAN relaxation in a fixed cell (90 atoms, 8 k-points, cell with vacuum, 5 steps): 5 s on one H100 GPU.", "r²SCAN single point, 5 runs: from 12 s (30 atoms, 9 k-points, cell with vacuum) to 72 s (90 atoms, 8 k-points, cell with vacuum) on 4 vCPUs, summing to 2.3 min.", "r²SCAN single point, 7 runs: from 11 s (60 atoms, 16 k-points, cell with vacuum) to 6.4 min (150 atoms, 44 k-points, cell with vacuum) on 16 vCPUs (Intel Xeon), summing to 16 min.", "r²SCAN single point with band energies, 3 runs (cell with vacuum): from 19 s (60 atoms, 16 k-points, bands at 14 k-points) to 8.2 min (150 atoms, 44 k-points, bands at 22 k-points) on 16 vCPUs (Intel Xeon), summing to 11 min.", "r²SCAN single point with band energies (30 atoms, 36 k-points, bands at 1 k-point): 10 s on 4 vCPUs (Intel Xeon).", "HSE06 single point with band energies (30 atoms, 36 k-points, bands at 1 k-point): 44 s on 16 vCPUs (AMD EPYC).", "HSE06 single point, 3 runs (cell with vacuum): from 22 s (30 atoms, 9 k-points) to 15 min (90 atoms, 8 k-points) on 16 vCPUs (Intel Xeon), summing to 17 min.", "Together these used 19 vCPU-hours and 5 s of an H100.", "These runs were for 3 cuts of its faces together."]}}